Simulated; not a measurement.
{"formula": "MgNH", "space_group": "P6/m", "property": "large polarons", "method": {"name": "r²SCAN, by Fröhlich's model and Feynman's solution of it, from the band masses, the Born charges and the vibrations at Γ", "program": "dft", "known_error": "In our tests on six simple semiconductors and halides, the electrons' coupling lay within 20% of the value that follows from measurements in five (listed by Devreese, arXiv:cond-mat/0004497) and was half of it in CuCl (whose measured phonon we took from memory), and holes, edges of d or f bands and compounds of Pb, Bi or Po weren't tested."}, "notes": ["Masses are in electron masses, at the polar phonons' energy from each band edge, and α is the Fröhlich coupling. The model leaves out short-range forces, which can trap a carrier whatever its α.", "Here k is in the reciprocal vectors of the cell that is given.", "The remaining notes are on the crystal's structure and ground state.", "A real form can lie above another if it is made at high pressure or temperature. DFT can also misrank two forms, as r²SCAN puts rutile above anatase, and hcp Co above bcc.", "The gap in r²SCAN is typically 20 to 30% too narrow, by our tests."], "caution": "The crystal's structure or ground state is in some doubt; see the notes after the results.", "values": {"electron_frohlich_coupling": 1.68, "electron_polaron_binding_meV": 114, "electron_polaron_mass_m_e": 0.56, "hole_frohlich_coupling": 5.69, "hole_polaron_binding_meV": null, "hole_polaron_mass_m_e": null, "mean_longitudinal_polar_phonon_meV": 66}, "structure": {"cell": {"a": 11.551, "c": 3.683}, "sites": [["Mg", "6j", 0.0709, 0.4269, 0], ["Mg", "6k", 0.1342, 0.7181, 0.5], ["N", "6j", 0.1376, 0.632, 0], ["N", "6k", 0.0756, 0.3459, 0.5], ["H", "6j", 0.2377, 0.6649, 0], ["H", "6k", 0.0571, 0.2493, 0.5]], "relaxed_in": "r²SCAN", "starting_structure": "a measured one from the Crystallography Open Database"}, "ground_state": {"method": "r²SCAN", "program": "dft", "energy_above_hull_meV_per_atom": 6, "magnetic_order": "none"}, "notes_on_the_results": {"notes": ["ε∞ is 3.01 and ε₀ is 6.70, and 1/ε∞ − 1/ε₀, as a mean over directions, is 0.182. The longitudinal polar modes that screen most lie between 32 and 89 meV.", "Electrons, at Γ: the conductivity mass is 0.41, and α uses ⟨√m⟩² = 0.40. Summed over the polar modes, α is 1.68, and with a mean phonon of 66 meV the length √(ħ/2mω) is 12.0 Å. The polaron is bound by 114 meV, and its mass is 0.56.", "Holes, at K: the conductivity mass is 2.6, and α uses ⟨√m⟩² = 4.1. Summed over the polar modes, α is 5.69, and with a mean phonon of 65 meV the length √(ħ/2mω) is 3.8 Å. The polaron is bound by 411 meV, and its mass is 33. With the band's anisotropy, the coupling adds to the polaron's mass, to first order, as α = 8.99 would in a round band. By direction and band, the masses run from about 0.99 to 18 or more, so one mass stands for them only roughly. The polaron's binding and mass count as no value, since so strongly coupled a carrier may well trap itself and hop, which a large polaron's model doesn't describe. The conductivity mass and the polaron's mass are unsure, since they depend on how the band is interpolated and averaged between the calculated directions. Another valley at a point near k = (0, 0, 0.16), 0.11 eV further from the gap, is left out. At Γ the valence bands are within 0.05 eV of this edge, which a parabola with that conductivity mass wouldn't be, so the holes' values are rough.", "Each band within 0.12 eV of an edge is calculated out to 0.4 Å⁻¹ from it, and interpolated smoothly between the calculated directions. The conductivity mass is from the carriers' mean squared speed in those bands, by Boltzmann's weights. Their kT is set to two fifths of the phonons' energy, so that a parabolic band's current would be carried at that energy.", "For the coupling and the range of masses, a band is taken as a parabola in each direction, which understates α and the polaron's mass where it flattens further out. Where it doesn't reach the phonons' energy, the parabola is fitted where it comes nearest to that, and is rough. In the coupling, a split-off band counts by its Boltzmann factor at 300 K, or is left out if it's over 0.04 eV away and flat in some direction. A polaron's mass is the conductivity mass times the factor that Feynman's whole solution gives for the ellipsoid that best fits its band.", "The remaining notes are on the crystal's structure and ground state.", "The crystal lies 6 meV per atom above another structure of this formula, one from our own calculations in space group Pnma."]}, "run_times": {"this_property": ["r²SCAN DFPT Γ-point phonons, permittivity and Born charges with their ground state (36 atoms, 72 k-points, further k-points of its own for the field's response): 1.7 min on 16 vCPUs (AMD EPYC).", "r²SCAN single point with band energies, 2 runs (36 atoms, 24 k-points): 7 s (bands at 71 k-points) and 11 s (bands at 49 k-points) on 16 vCPUs.", "r²SCAN single point with band energies, 4 runs (36 atoms, 24 k-points): from 12 s (bands at 1 k-point) to 16 s (bands at 6 k-points) on 4 vCPUs (Intel Xeon), summing to 58 s.", "Together these used 36 vCPU-minutes."]}}